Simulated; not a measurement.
{"formula": "BaLa2Ir", "space_group": "R-3m", "property": "magnetic ground state among collinear orders", "method": {"name": "r²SCAN", "program": "dft", "known_error": "On metals with no moment on V to Ni or in an f shell in our tests, it told rightly whether a magnet has a net moment or is an antiferromagnet in 4 of 7, gave moments to 7 of 18 that have no magnetic order, and made weak magnets' moments several times too large. Its competing phases and elements may have used any of our builds. Put on one zero, their energies agreed within 0.13 meV per atom in nine of ten, but about one magnetic run in fifty ended in another state."}, "notes": ["The moments are spins alone, and a site's is that within a sphere whose radius is about 0.4 of its atom's shortest bond.", "The values leave out spin–orbit coupling."], "caution": "Some of these results are doubtful; see the notes after them.", "values": {"magnetic_order": "antiferromagnetic", "kind_of_order_is_decided_in_this_method": true, "net_moment_μB_per_formula_unit": 0.0, "site_moments_μB": {"Ba": [0.15, -0.15]}, "list_of_orders": [{"order": "the ground state's order (spins opposed in all of the Ba–Ba pairs at 10.72 Å)", "energy_meV_per_magnetic_atom": -10.0}, {"order": "parallel spins", "energy_meV_per_magnetic_atom": 0}, {"order": "no moments", "energy_meV_per_magnetic_atom": 4.1}]}, "structure": {"cell": {"a": 4.291, "c": 31.184}, "sites": [["Ba", "3a", 0, 0, 0], ["La", "6c", 0, 0, 0.2139], ["Ir", "3b", 0, 0, 0.5]], "relaxed_in": "r²SCAN", "starting_structure": "a calculated one from the Alexandria database"}, "ground_state": {"method": "r²SCAN", "program": "dft", "energy_above_hull_meV_per_atom": 28}, "notes_on_the_results": {"notes": ["By their coarse meshes of k-points, the list's energies can be several meV off.", "Another structure of this formula, one from Alexandria in space group R3m, lies 20 meV per atom below the crystal.", "Spins are parallel out to 8.58 Å, and opposed in all of the Ba–Ba pairs at 10.69 Å and in none at 11.35 Å. The spins form alternating (001) layers, 10.4 Å apart. DFT often gives a metal weak moments that the real one lacks, so this one's may not be real.", "This is the lowest state found from five collinear starts. The list's distances and energies, per Ba, are from rougher runs with fewer k-points, on the structure relaxed from parallel spins. With the two compared states relaxed and with the full k-points, this state lies 6.5 meV per Ba below parallel spins."]}}